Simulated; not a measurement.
{"formula": "C10H12BrNO4", "space_group": "P-1", "property": "refractive index and optical absorption", "method": {"name": "r²SCAN+rVV10 by independent particles, moved to HSE06's gap, without excitons, local fields, phonons or spin–orbit coupling", "program": "dft", "known_error": "In our tests on three crystals of molecules or rare-gas atoms the refractive index was 6 to 9% too high, partly because their relaxed cells are denser than the measured ones."}, "notes": ["Local fields, which are strong in a molecule or a molecular ion, would lower the index most along its bonds, and can halve the birefringence, though they hardly changed a carbonate's.", "The onsets rest on HSE06's gap, which is too narrow in such crystals, and leave out excitons, which lower a real edge and so take back much of that error, or reverse it. In our two tests, that gap lay 0.3 and 0.4 eV above the measured edge of absorption.", "Coordinates of k are in the reciprocal axes of the conventional cell.", "The remaining notes are on the crystal's structure and ground state.", "In a crystal of molecules, the gap in r²SCAN+rVV10 was typically 35 to 45% narrower than by G₀W₀ in our tests."], "caution": "The crystal's structure or ground state is in some doubt; see the notes after the results.", "structure": {"cell": {"a": 6.909, "b": 9.638, "c": 10.242, "alpha": 124.69, "beta": 99.51, "gamma": 93.4}, "sites": [["C", "2i", -0.0011, 0.2923, 0.2761], ["C", "2i", 0.0591, 0.534, 0.2622], ["C", "2i", 0.1043, 0.4524, 0.3362], ["C", "2i", 0.0954, 0.5489, 0.8778], ["C", "2i", 0.1563, 0.7882, 0.8628], ["C", "2i", 0.2026, 0.7103, 0.9417], ["C", "2i", 0.3753, 0.272, 0.0529], ["C", "2i", 0.3251, 0.9764, 0.233], ["C", "2i", 0.3705, 0.8056, 0.0966], ["C", "2i", 0.4514, 0.2383, 0.7127], ["H", "2i", 0.0346, 0.2348, 0.3399], ["H", "2i", 0.1433, 0.659, 0.3127], ["H", "2i", 0.1333, 0.4877, 0.9375], ["H", "2i", 0.2458, 0.9095, 0.9065], ["H", "2i", 0.2236, 0.2151, 0.0349], ["H", "2i", 0.3155, 0.171, 0.7091], ["H", "2i", 0.2885, 0.0549, 0.1908], ["H", "2i", 0.3701, 0.3783, 0.0421], ["H", "2i", 0.4188, 0.3466, 0.7114], ["H", "2i", 0.5078, 0.1506, 0.6053], ["H", "2i", 0.4648, 0.3195, 0.1741], ["H", "2i", 0.4516, 0.0478, 0.3386], ["O", "2i", 0.3151, 0.4599, 0.5406], ["O", "2i", 0.3388, 0.6896, 0.5484], ["O", "2i", 0.4003, 0.693, 0.1402], ["O", "2i", 0.453, 0.1377, 0.9261], ["N", "2i", 0.2647, 0.5399, 0.485], ["Br", "2i", 0.0971, 0.9421, 0.308]], "relaxed_in": "r²SCAN+rVV10", "starting_structure": "a measured one from the Crystallography Open Database"}, "values": {"refractive_index_at_long_wavelengths": 1.72, "electronic_permittivity": 2.96, "refractive_index_at_589_nm": 1.76, "refractive_index_at_589_nm_by_polarisation": {"at 37° from a": 1.59, "at 13° from b": 1.81, "at 54° from a": 1.86}, "birefringence_at_long_wavelengths": 0.232, "birefringence_at_589_nm": 0.277, "abbe_number": 24, "onset_of_direct_absorption_at_1_per_μm_eV": 4.13, "onset_above_band_gap_eV": 0.03, "onset_of_direct_absorption_at_10_per_μm_eV": 4.16, "direct_absorption_at_589_nm_per_μm": 0, "efficiency_of_an_ideal_solar_cell_0.5_μm_thick_by_direct_absorption_percent": 0.0}, "ground_state": {"method": "r²SCAN+rVV10", "program": "dft", "energy_above_hull_meV_per_atom": 389, "magnetic_order": "none"}, "notes_on_the_results": {"notes": ["Every transition is moved up by 1.05 eV, which makes the least direct gap 4.13 eV, as in HSE06. The band gap in HSE06 is 4.10 eV, and without phonons nothing is absorbed between the two.", "The transition across r²SCAN+rVV10's least direct gap, at a point near k = (0.22, 0.33, 0.07), is weak: its Kane energy 2|p|²/m is 0.23 eV, as a mean over polarisations. The first transition at that point whose mean Kane energy is 1 eV or more lies 2.39 eV higher. But absorption is strong just above that gap, so the transition across the least direct gap doesn't describe the edge.", "Some polarisation reaches 1 per μm at 4.13 eV, and at 4.27 eV all of them do, a spread of 0.14 eV. The first polarisation lies at 50° from c and the last at 37° from a, 88° apart.", "Up to 11 eV, the mean ε₂, smoothed by 0.1 eV, has 5 peaks, of which the lowest in energy and the most prominent are 2.0 at 4.9 eV, 1.9 at 5.8 eV, 2.6 at 6.7 eV and 2.7 at 9.4 eV.", "The remaining notes are on the crystal's structure and ground state.", "The crystal's relaxation moved far from the starting structure.", "Its volume ends 10% smaller than in the measured structure from which it began. The calculation leaves out thermal and zero-point expansion."]}, "run_times": {"this_property": ["HSE06 single point with band energies (56 atoms, 12 k-points, bands at 7 k-points): 25 s on 16 vCPUs (AMD EPYC).", "r²SCAN+rVV10 single point with independent-particle optics (56 atoms, 36 k-points, 221 bands, k·p interpolation between the k-points): 28 s on 16 vCPUs (AMD EPYC).", "r²SCAN+rVV10 single point with independent-particle optics (56 atoms, 36 k-points, 1 k-point for the optics, 78 empty bands): 29 s on 16 vCPUs (AMD EPYC).", "Together these used 22 vCPU-minutes."]}}